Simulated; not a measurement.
{"formula": "Mg2HfZrN4", "space_group": "P2/m", "property": "lattice thermal conductivity", "of": {"temperature_K": 600}, "method": {"name": "the phonons' Boltzmann equation with three-phonon, four-phonon and isotope scattering, and wave-like tunnelling between branches, on forces from r²SCAN", "program": "The DFT code, phono3py 4.13 and FourPhonon 1.3, with our own scripts for the force constants", "known_error": "In our test of r²SCAN near 300 K on 7 crystals with such strongly damped phonons, it was typically a factor of 1.4 from the measured value, and mostly too low."}, "notes": ["Hf and Zr are ordered here on sites with like surroundings, over which a real sample may mix them at random. The conductivity is the ordered model's. Scattering by disorder is left out, so the disordered alloy's may be several times lower, above all where it mixes unlike masses.", "The conductivity is a mean over directions, for the perfect lattice as it is at 0 K, whether or not that survives to this temperature.", "The force constants were fitted to the forces in 178 randomly displaced supercells, with Born charges found by perturbation theory with r²SCAN.", "The strongest bonds set the cubic forces' share, which says little of a loosely held atom.", "The carriers' medians are weighted by the heat that each mode carries, and that of the free path needn't be the product of the other two. These medians follow whichever modes still carry the heat, so more scattering can raise them.", "Branches are counted from the lowest at each wavevector.", "The phonons' mesh has 1,377 wavevectors, and a listed mode's share of the heat is that of all its equivalent wavevectors together. The modes nearest Γ also stand for the longer waves that the mesh misses, so their shares, and those of the lowest frequencies, depend on the mesh.", "Tunnelling between branches is in the conductivity, and is left out of the shares of the heat and of the medians.", "Wavevectors q are in the reciprocal axes of the conventional cell.", "The values leave out spin–orbit coupling.", "The remaining notes are on the crystal's structure and ground state.", "The gap in r²SCAN is typically 20 to 30% too narrow, by our tests."], "caution": "Some of these results are doubtful; see the notes after them.", "structure": {"cell": {"a": 5.445, "b": 3.197, "c": 5.538, "beta": 109.82}, "sites": [["Mg", "1a", 0, 0, 0], ["Mg", "1f", 0, 0.5, 0.5], ["Hf", "1e", 0.5, 0.5, 0], ["Zr", "1g", 0.5, 0, 0.5], ["N", "2m", 0.2625, 0, 0.7561], ["N", "2n", 0.2623, 0.5, 0.2521]], "relaxed_in": "r²SCAN", "starting_structure": "a calculated one from the Alexandria database"}, "values": {"conductivity_W_per_m_K": 5.7, "conductivity_by_axis_W_per_m_K": {"a": 4.5, "b": 6.9, "c": 6.1}, "principal_conductivities_W_per_m_K": [4.1, 6.1, 6.9], "isotopically_pure_conductivity_W_per_m_K": 5.8, "conductivity_in_100_nm_grains_W_per_m_K": 4.3, "conductivity_by_axis_within_one_100_nm_grain_W_per_m_K": {"a": 3.1, "b": 5.4, "c": 4.6}, "frequency_below_which_heat_is_carried_in_100_nm_grains_cm-1": {"50%": 130, "90%": 418}, "percent_of_heat_by_the_lowest_three_branches_in_100_nm_grains": 53, "lattice_thermal_diffusivity_mm2_per_s": 1.7, "isochoric_heat_capacity_MJ_per_m3_K": 3.39, "heat_carriers": {"median_free_path_nm": 15, "median_speed_km_per_s": 4.0, "median_lifetime_ps": 3.7, "percent_of_heat_capacity_that_carries_half_the_heat": 0.77}, "frequency_below_which_heat_is_carried_cm-1": {"50%": 86, "90%": 352}, "percent_of_heat_by_frequency_cm-1": {"0 to 50": 21, "50 to 100": 34, "100 to 150": 13, "150 to 200": 10, "200 to 250": 5, "250 to 300": 5, "300 to 350": 2, "350 to 400": 2, "400 to 450": 3, "450 to 500": 3, "over 500": 3}, "percent_of_heat_by_branch": {"1": 13, "2": 27, "3": 25, "4": 8, "5": 5, "6": 2, "7 to 24": 20}, "modes_that_carry_the_most_heat": [{"branch": 3, "at": "q = (0, 0, 1/9)", "equivalent_wavevectors": 2, "frequency_cm-1": 58, "speed_km_per_s": 8.0, "lifetime_ps": 30, "percent_of_heat": 4.6}, {"branch": 3, "at": "q = (1/9, 0, 0)", "equivalent_wavevectors": 2, "frequency_cm-1": 52, "speed_km_per_s": 6.8, "lifetime_ps": 32, "percent_of_heat": 3.6}, {"branch": 2, "at": "q = (1/9, 1/17, 0)", "equivalent_wavevectors": 4, "frequency_cm-1": 45, "speed_km_per_s": 4.5, "lifetime_ps": 38, "percent_of_heat": 3.1}, {"branch": 3, "at": "q = (0, 1/17, 0)", "equivalent_wavevectors": 2, "frequency_cm-1": 49, "speed_km_per_s": 7.8, "lifetime_ps": 23, "percent_of_heat": 3.0}, {"branch": 2, "at": "q = (0, 1/17, 0)", "equivalent_wavevectors": 2, "frequency_cm-1": 30, "speed_km_per_s": 4.8, "lifetime_ps": 59, "percent_of_heat": 2.8}, {"branch": 1, "at": "q = (1/9, 0, −1/9)", "equivalent_wavevectors": 2, "frequency_cm-1": 40, "speed_km_per_s": 4.8, "lifetime_ps": 47, "percent_of_heat": 2.7}, {"branch": 3, "at": "q = (0, 1/17, 1/9)", "equivalent_wavevectors": 4, "frequency_cm-1": 72, "speed_km_per_s": 7.4, "lifetime_ps": 9.4, "percent_of_heat": 2.1}, {"branch": 2, "at": "q = (0, 1/17, 1/9)", "equivalent_wavevectors": 4, "frequency_cm-1": 46, "speed_km_per_s": 4.5, "lifetime_ps": 22, "percent_of_heat": 1.9}], "heat_capacity_weighted_anharmonic_linewidth_percent_of_frequency": 4.6, "cubic_forces_at_classical_thermal_displacements_percent_of_harmonic": 15, "four_phonon_percent_of_heat_carrying_phonons_scattering": 12, "tunnelling_percent_of_conductivity": 9}, "ground_state": {"method": "r²SCAN", "program": "dft", "energy_above_hull_meV_per_atom": 13, "magnetic_order": "none"}, "notes_on_the_results": {"notes": ["The direction of the lowest principal value lies 5° from the normal to b and c.", "The conductivity would be 12% higher without four-phonon scattering, and 1% lower in the relaxation-time approximation.", "Our own correction for the longest sound waves, which phono3py's mesh samples poorly, gives 13% of the conductivity.", "The grains' walls are taken to scatter every phonon. The conductivity in grains includes 0.52 W/(m K) of tunnelling, which was calculated again with the walls' scattering added to the modes' widths. The values by axis within one grain include tunnelling.", "Tunnelling isn't calculated again for the mean values without four-phonon scattering and with one isotope of each element, but is held at 0.52 W/(m K).", "By the fitted force constants, the lowest optical mode at Γ is 107 cm⁻¹, moving the atoms mostly along a, with 51% of its kinetic energy on Zr and 39% on Hf; and the lowest mode of the waves that double the cell, at q = (1/2, 0, 0), is 70 cm⁻¹, moving the atoms mostly along b, with 72% of its kinetic energy on Hf and 24% on Zr. A mode can be low because its atoms are heavy, so these shares needn't show which atom is held most loosely.", "At 600 K its phonons are strongly damped. Heat then also shifts their frequencies, which is left out, and can change the value by a third or more.", "A separate calculation of its harmonic spectrum, by frozen waves, found no imaginary mode at its own wavevectors."]}, "run_times": {"this_property": ["Drawing of randomly displaced supercells: 2 s on 4 vCPUs (AMD EPYC).", "r²SCAN single point, 156 runs: from 10 s (24 atoms, 18 k-points) to 28 s (40 atoms, 15 k-points) on 4 vCPUs (AMD EPYC), summing to 47 min.", "r²SCAN single point, 26 runs: from 9 s (40 atoms, 18 k-points) to 19 s (40 atoms, 36 k-points) on 16 vCPUs (AMD EPYC), summing to 5.1 min.", "r²SCAN DFPT permittivity and Born charges with their ground state (8 atoms, 250 k-points, further k-points of its own for the field's response): 22 s on 16 vCPUs (AMD EPYC).", "phono3py and FourPhonon, phonon Boltzmann transport with three-phonon scattering and randomly sampled four-phonon processes, after a fit of force constants to given forces (8 atoms, 1,377 three-phonon q-points): 4.4 min on 16 vCPUs (Intel Xeon).", "Together these used 5.7 vCPU-hours."]}}